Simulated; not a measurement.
{"formula": "Ag2GaBO4", "space_group": "I-4", "property": "point defect", "of": {"defect": "Ho on Ag's site", "site": ["Ag", "2a", 0, 0, 0]}, "method": {"name": "r²SCAN supercell at one k-point, searched from several starting structures in PBEsol, relaxed in VASP, given its energies by single points in our DFT code, corrected for its size, and set against HSE06's band edges, with the 4f electrons of Ho held in the core, as many as Ho³⁺ has", "program": "VASP 6.6.1 for the supercells' structures, with our DFT code for their energies, our DFT code for the band edges and the permittivity, and pydefect 0.10.1 for the correction", "known_error": "This sort of defect wasn't checked systematically, but donors' levels deeper than 0.1 eV were 0.4 eV from measured ones on average, and anion vacancies' 0.6 eV; any level at which the 4f shell of Ho gains or loses an electron is missing, and so is any charge that needs one; formation energies were 0.5 eV off for Schottky and Frenkel pairs, nearly all in halides, and a like calculation of neutral oxygen vacancies was 0.8 eV off. All those tests but the oxygen vacancies' had VASP's energies for the supercells, and not our DFT code's. The cells weren't relaxed again in our DFT code, which would usually change the energies only slightly."}, "notes": ["Only the nearest neighbours are listed, so longer bonds may be left out.", "The remaining notes are on the crystal's structure and ground state.", "r²SCAN puts Cu's and Ag's filled d levels too high, so such a compound's gap is typically 0.8 to 1.5 eV too narrow, and can close."], "caution": "Some of these results are doubtful; see the notes after them.", "structure": {"cell": {"a": 4.894, "c": 7.507}, "sites": [["Ag", "2a", 0, 0, 0], ["Ag", "2c", 0, 0.5, 0.25], ["Ga", "2b", 0, 0, 0.5], ["B", "2d", 0, 0.5, 0.75], ["O", "8g", 0.1277, 0.2842, 0.6385]], "relaxed_in": "r²SCAN", "starting_structure": "a calculated one from the Alexandria database"}, "values": {"host_band_gap_eV": 2.07, "stable_charges": [2, 1, 0], "further_charges_may_be_stable": true, "transition_levels": [{"charges": "+2/+1", "above_valence_band_eV": 1.93, "below_conduction_band_eV": 0.14, "kind": "shallow donor"}, {"charges": "+1/0", "above_valence_band_eV": 2.04, "below_conduction_band_eV": 0.04, "kind": "shallow donor"}], "formation_energy_with_fermi_level_at_valence_band_top_eV": {"+2": -0.46, "+1": 1.48, "0": 3.51}, "formation_energy_with_fermi_level_in_mid_gap_eV": 1.62, "growth_for_these_energies": {"chemical_potentials_from_elements_at_0_K_eV": {"Ho": -10.04, "Ag": -0.06}, "in_equilibrium_with": ["the phases into which the crystal would decompose, in its place", "solid Ag₃B₅O₉ from the Materials Project", "solid Ag₃O from the Materials Project", "solid AgBO₂ from the Materials Project", "solid HoB₃O₆ from the Materials Project"]}}, "ground_state": {"method": "r²SCAN", "program": "our DFT code", "energy_above_hull_meV_per_atom": 77, "magnetic_order": "none"}, "notes_on_the_results": {"notes": ["Charges from +2 to 0 were calculated, in a supercell of 64 atoms whose images lie 9.8 Å apart. There, at one mean-value k-point, away from Γ, VASP relaxed eight defect structures with PBEsol, and then, with r²SCAN, the best at each charge that the defect held. A relaxation stops, often at its first step in the second functional, once it is predicted to gain under 4 meV more in the first or 8 meV in the second, and that gain is counted. One that runs out of steps may have up to 50 meV left. The size correction (after Kumagai and Oba) uses a static permittivity of 10.7 to 11.7 by axis. Of two sites it is on the one that is lowest at a charge of +2, by 0.73 eV in PBEsol. Its other charges were started only there, and on another site its levels may differ.", "Aligned by the mean electrostatic potential, HSE06's valence-band top lies 0.89 eV below r²SCAN's, and its conduction-band bottom 0.32 eV above r²SCAN's, whose gap is 0.87 eV with the supercell's settings. Unless it is said below, a deep level stays put while those edges move, so its depth changes by that edge's shift.", "The formation energies and levels are from single points in our DFT code with r²SCAN, at the same k-point, on the structures that VASP relaxed: the perfect cell's and the defect's at a charge of +2. The elements' energies are our DFT code's too, as the chemical potentials are. The structures, the spins, the orbitals that decide which states count and the band masses are VASP's. So are r²SCAN's own gap and band edges above. Our DFT code holds the 4f electrons of Ho in the core too, with an f projector that was set by agreement with VASP.", "The level (+2/+1) is shallow: no deeper state of its electron was found by a search that began in PBEsol, and a hydrogen-like model with a calculated band mass of 0.32 free-electron masses binds it by roughly 0.14 eV. The level (+1/0) is shallow: no deeper state of its electron was found by a search that began in PBEsol, and a hydrogen-like model with a calculated band mass of 0.32 free-electron masses binds it by roughly 0.036 eV.", "At a charge of +2, it has 8 O at 2.25 to 2.73 Å, where Ag had 4 O at 2.35 Å.", "By these energies the crystal can't form from O₂ at 1000 K and 1 bar (−1.10 eV for O), so, of the growths that its competing phases allow, the one that needs the least of that gas is taken, whether or not it is the best. These energies put the crystal 77 meV per atom above its competing phases of other formulas, so it is taken as level with them, which narrows the chemical potentials' range or fixes them.", "The 4f electrons of Ho are held in the core, so any band edge, level or trapping that they would bring is left out. No run was made at a negative charge, since the search stops where PBEsol shows no level of the defect's own for more electrons, so such a state isn't ruled out.", "With the Fermi level less than 0.23 eV above the valence-band top its energy is below zero, so it would form until it had pushed the Fermi level back. No growth is in equilibrium with so unstable a crystal. Its own atoms' chemical potentials are on average 0.08 eV higher than those that are used, and one element's may be many times that, which would shift the formation energies, but not the levels."]}, "run_times": {"this_property": ["Our DFT code, r²SCAN single point, 2 runs: 5 s (8 atoms, 5×5×5 k-mesh) and 24 s (64 atoms, 1 k-point) on 4 vCPUs (Intel Xeon).", "Our DFT code, r²SCAN single point (64 atoms, 1 k-point, charged cell): 10 s on 16 vCPUs (Intel Xeon).", "Our DFT code, HSE06 single point with band energies (8 atoms, 6×6×6 k-mesh, bands at 2 k-points): 30 s on 16 vCPUs (AMD EPYC).", "Our DFT code, r²SCAN single point with band energies (8 atoms, 6×6×6 k-mesh, bands at 4 k-points): 11 s on 4 vCPUs (Intel Xeon Platinum 8175M).", "Our DFT code, r²SCAN DFPT Γ-point phonons, permittivity and Born charges with their ground state (8 atoms, 245 k-points, further k-points of its own for the field's response): 1.9 min on 4 vCPUs (Intel Xeon 6975P-C).", "pydefect, finite-size charge corrections, 6 runs: 2 s each on 4 vCPUs (AMD EPYC), summing to 12 s.", "Its runs, timed or not, include those on the perfect crystal, and any on an element, but not those behind its hull of competing phases."]}}